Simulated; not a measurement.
{"material": "amorphous SiO₂/largely crystalline HfO₂ with an oxide layer of 50% Li and 50% Sr", "family": "dipole layers between amorphous silica and largely crystalline hafnia", "design": {"dopant": "Sr", "codopant": "Li", "share": 50}, "added_cations_1e14_per_cm2": {"Li": 3.63, "Sr": 3.63}, "method": "Learned potentials made this structure. NEP89 quenched the two films, and PET-MAD relaxed them, and then, with every mass set to 25 u, melted the middle of the stack at 5000 K, held it at 3200 K for 4.5 ps, cooled it to 1400 K in 9 ps and then to 100 K, and relaxed it. r²SCAN at 500 eV (PAW, Γ point, dipole correction) then relaxed it for up to 12 steps, towards 0.12 eV/Å. Atoms tagged 0 stayed where the potentials put them, and those tagged 2 moved as one body. The undoped stacks' and crystalline oxides' values were calculated beforehand in the DFT code, with the same PAW files. A threshold shift is the vacuum step of a blank, which is the same stack with a layer of HfO₂, less this stack's.", "check_against_measurements": "This method missed its check: for six elements, differences between mean shifts were 0.32 V off, where 0.25 was allowed and predicting no change gives 0.44. That supports a large change's direction, and not its size. The other quantities are unchecked. No measured shift was compared for Li. Measured with Sr alone, in other stacks: the most negative of five caps of unknown dose (Kirsch et al., Applied Physics Letters, 2008), whose shifts were 0.25 to 0.6 V in size (Sivasubramani et al., VLSI Symposium 2007).", "limits": "There is no silicon channel, gate metal or fixed charge, and the layer was put at the interface by hand. The potentials have no explicit long-range electrostatics. PET-MAD's energies favour large dipoles more than r²SCAN's do, so it probably exaggerates differences between layers. The slab's free faces can set its gap. The melt's height is fixed by an assumed volume for each oxide, which the added thickness mostly repeats.", "note": "This is one small glass. Its step scatters from glass to glass by 0.6 to 1.2 V, depending on the layer, so only the mean of many is a prediction. A state's shares are as the DFT code divides it among the atoms, and another division would give other shares.", "zero_of_the_shifts": "The blank only adds HfO₂ to HfO₂, which should shift nothing, yet its vacuum step lies 0.26 ± 0.05 V from that of the stack with no layer, for an unknown cause. So the zero of these shifts is unsure by about that much, and those from the blank were mostly more negative than the measured ones.", "threshold_shift_of_all_cells_V": {"mean": -0.884, "standard_error": 0.082, "cells": 128, "mean_from_the_stack_with_no_layer": -0.619}, "r2SCAN": {"vacuum_step_hafnia_less_silica_eV": -0.78, "slab_gap_eV": 4.041, "highest_filled_state_shares": {"O": 0.95, "Si": 0.0, "Hf": 0.04, "Li": 0.0, "Sr": 0.0}, "lowest_empty_state_shares": {"O": 0.4, "Si": 0.01, "Hf": 0.56, "Li": 0.0, "Sr": 0.03}, "threshold_shift_V": -0.637, "largest_force_left_eV_per_angstrom": 0.102, "dopants": {"Li": {"effective_coordination_number": 2.38, "oxygen_bond_angstrom": 1.925, "share_of_its_oxygens_on_Si": 0.6, "share_of_its_oxygens_on_Hf": 0.6}, "Sr": {"effective_coordination_number": 5.04, "oxygen_bond_angstrom": 2.568, "share_of_its_oxygens_on_Si": 0.61, "share_of_its_oxygens_on_Hf": 0.57}}, "Si_O_Si_bridges": 38, "oxygens_on_one_Si": 20, "O_O_bonds": 0}, "structure_from_the_learned_potentials": {"cell_angstrom": [10.5, 10.5, 28.0], "elements": "O O O O O O Si O O O O O Si Si O O Si O O Si O O Si Si O O O Si O Si Si O O O O O Si O O O Si O O Si Si Si O Si Si Si Si Si O O Si Si O O O O O Si O O Si O O O O O O O Hf O Hf Hf O Hf Hf Hf O Hf O O O O O O O Hf Hf O Hf Hf O O O O Hf O O O Hf O O O O Hf O O O O O Hf O O O Hf Hf Hf O Hf O O O Hf Hf O O O O O O O O O O Hf Hf O O O Hf O Li Sr O O O Sr O Li Sr Li Li Sr O O", "tags": "11011101000011110100001111110101011001101010001011111001111110011000000121112121222212212121211121221121211211122111211112222122112212222121112211111111111111", "positions_angstrom": [[1.678, 2.856, 13.421], [6.559, 2.311, 11.796], [5.738, 10.232, 6.12], [3.451, 4.522, 14.635], [3.228, 7.247, 14.003], [7.557, 2.199, 9.17], [6.43, 6.566, 7.348], [2.074, 7.645, 11.652], [1.25, 0.537, 7.233], [0.655, 1.933, 5.113], [3.642, 8.702, 6.558], [6.142, 5.999, 8.87], [5.565, 3.116, 12.827], [5.132, 6.807, 9.922], [10.041, 1.405, 8.921], [4.869, 1.805, 9.961], [0.728, 7.141, 7.749], [2.233, 1.846, 9.326], [9.621, 7.134, 5.202], [8.644, 1.46, 8.087], [10.139, 5.967, 7.507], [3.02, 0.403, 5.44], [7.081, 5.63, 13.55], [5.493, 2.99, 15.881], [4.948, 10.062, 12.405], [10.022, 3.896, 12.145], [10.006, 7.115, 11.142], [2.038, 6.754, 13.018], [0.461, 9.756, 5.007], [2.848, 3.943, 13.288], [0.999, 1.764, 8.27], [4.446, 5.736, 10.828], [2.16, 6.698, 7.097], [1.147, 7.436, 9.26], [9.808, 3.914, 16.762], [4.944, 6.432, 6.634], [1.363, 0.512, 5.617], [6.727, 0.052, 10.459], [10.132, 9.52, 13.458], [7.773, 0.113, 7.861], [3.84, 1.876, 8.677], [8.379, 9.39, 5.691], [9.947, 2.502, 14.545], [7.14, 9.61, 6.748], [4.124, 10.233, 6.498], [3.674, 7.267, 7.269], [3.986, 3.062, 12.431], [10.28, 2.947, 6.097], [0.792, 7.985, 10.734], [6.115, 9.445, 11.513], [0.601, 10.37, 12.408], [10.376, 2.512, 16.138], [2.128, 4.094, 18.576], [0.056, 8.493, 7.154], [9.87, 8.713, 5.701], [6.47, 1.625, 10.264], [10.296, 1.294, 12.316], [0.406, 9.551, 10.958], [5.961, 4.64, 12.938], [7.44, 9.221, 12.482], [5.773, 2.416, 14.331], [9.252, 5.818, 6.15], [8.962, 2.128, 6.635], [5.818, 8.09, 10.662], [0.106, 2.764, 13.023], [9.746, 4.379, 5.506], [3.961, 7.389, 8.864], [6.796, 8.162, 7.411], [7.65, 5.815, 6.556], [4.055, 0.388, 7.991], [0.745, 3.134, 7.413], [3.888, 3.275, 7.994], [5.241, 6.642, 21.462], [4.253, 2.263, 16.604], [0.011, 8.268, 15.399], [8.923, 7.921, 12.659], [5.24, 2.758, 22.936], [7.118, 6.938, 18.759], [3.491, 4.054, 22.566], [3.37, 2.525, 18.448], [1.741, 2.759, 22.938], [6.992, 9.305, 22.563], [10.491, 0.275, 21.177], [6.991, 2.804, 20.981], [5.673, 4.614, 15.978], [5.244, 8.01, 22.934], [5.241, 10.451, 22.988], [6.899, 2.675, 16.771], [3.489, 2.804, 20.981], [4.41, 6.264, 15.343], [3.491, 9.305, 22.563], [8.972, 9.023, 16.42], [6.989, 4.054, 22.566], [0.303, 7.939, 18.783], [7.483, 6.583, 16.827], [0.642, 7.018, 13.806], [3.491, 0.276, 21.174], [9.886, 9.833, 18.588], [8.739, 6.641, 21.464], [10.494, 8.055, 20.977], [6.892, 8.85, 18.08], [8.081, 1.471, 19.056], [10.491, 9.302, 22.565], [1.961, 1.27, 19.171], [3.492, 5.527, 21.177], [8.634, 7.592, 14.55], [5.107, 1.443, 19.261], [1.741, 6.64, 21.461], [1.754, 6.613, 19.407], [1.366, 2.136, 16.651], [4.776, 4.001, 18.823], [8.742, 8.009, 22.935], [8.741, 10.451, 22.993], [8.14, 10.495, 17.591], [6.211, 6.786, 14.333], [1.293, 9.744, 15.892], [10.492, 2.802, 20.984], [6.632, 2.88, 18.918], [0.936, 0.26, 17.637], [3.464, 5.595, 18.82], [0.342, 7.058, 16.961], [5.242, 1.391, 21.463], [3.492, 8.054, 20.979], [1.741, 5.2, 22.989], [5.241, 5.2, 22.99], [7.901, 4.62, 16.514], [1.741, 1.391, 21.465], [8.742, 2.76, 22.938], [7.423, 4.708, 18.543], [4.982, 8.149, 16.061], [8.737, 5.2, 22.992], [6.99, 5.527, 21.176], [1.89, 9.161, 18.448], [6.995, 8.055, 20.978], [1.741, 8.009, 22.932], [6.994, 0.279, 21.175], [1.742, 10.45, 22.991], [7.021, 8.297, 15.761], [10.49, 4.054, 22.567], [6.959, 10.349, 15.817], [5.148, 6.781, 19.321], [8.976, 6.907, 19.367], [8.743, 1.392, 21.466], [10.489, 5.527, 21.178], [3.546, 0.674, 11.737], [2.782, 4.738, 9.657], [7.893, 6.228, 12.303], [2.124, 0.011, 12.775], [3.264, 6.14, 16.98], [4.279, 9.26, 18.873], [2.23, 5.213, 12.455], [0.428, 3.974, 19.472], [8.017, 0.869, 13.867], [9.298, 5.296, 11.406], [1.328, 5.409, 16.881], [3.605, 9.732, 14.486], [8.008, 4.769, 14.551], [9.586, 1.186, 16.698]]}, "structure_after_r2SCAN": {"cell_angstrom": [10.5, 10.5, 28.0], "elements": "O O O O O O Si O O O O O Si Si O O Si O O Si O O Si Si O O O Si O Si Si O O O O O Si O O O Si O O Si Si Si O Si Si Si Si Si O O Si Si O O O O O Si O O Si O O O O O O O Hf O Hf Hf O Hf Hf Hf O Hf O O O O O O O Hf Hf O Hf Hf O O O O Hf O O O Hf O O O O Hf O O O O O Hf O O O Hf Hf Hf O Hf O O O Hf Hf O O O O O O O O O O Hf Hf O O O Hf O Li Sr O O O Sr O Li Sr Li Li Sr O O", "tags": "11011101000011110100001111110101011001101010001011111001111110011000000121112121222212212121211121221121211211122111211112222122112212222121112211111111111111", "positions_angstrom": [[1.565, 2.381, 13.289], [6.566, 2.022, 11.811], [5.738, 10.232, 6.12], [3.242, 4.03, 14.647], [3.328, 6.715, 13.9], [7.574, 2.139, 9.206], [6.43, 6.566, 7.348], [1.942, 7.175, 11.703], [1.25, 0.537, 7.233], [0.655, 1.933, 5.113], [3.642, 8.702, 6.558], [6.142, 5.999, 8.87], [5.516, 2.654, 12.877], [5.079, 6.709, 9.913], [10.045, 1.403, 8.917], [4.907, 1.907, 9.871], [0.728, 7.141, 7.749], [2.234, 1.85, 9.323], [9.621, 7.134, 5.202], [8.644, 1.46, 8.087], [10.139, 5.967, 7.507], [3.02, 0.403, 5.44], [7.001, 5.158, 13.532], [5.49, 2.408, 15.902], [4.834, 9.919, 12.39], [9.843, 3.426, 12.151], [9.873, 6.811, 11.164], [2.068, 6.206, 13.01], [0.461, 9.756, 5.007], [2.758, 3.438, 13.254], [0.999, 1.764, 8.27], [4.381, 5.6, 10.753], [2.16, 6.698, 7.097], [1.098, 7.214, 9.294], [9.785, 3.26, 16.826], [4.944, 6.432, 6.634], [1.363, 0.512, 5.617], [6.535, -0.095, 10.332], [10.094, 8.898, 13.369], [7.773, 0.113, 7.861], [3.832, 1.887, 8.64], [8.379, 9.39, 5.691], [9.896, 2.055, 14.564], [7.14, 9.61, 6.748], [4.124, 10.233, 6.498], [3.674, 7.267, 7.269], [3.934, 2.505, 12.515], [10.28, 2.947, 6.097], [0.7, 7.644, 10.794], [5.998, 9.352, 11.472], [0.52, 9.919, 12.444], [10.346, 1.885, 16.14], [2.25, 3.376, 18.601], [0.056, 8.493, 7.154], [9.87, 8.713, 5.701], [6.444, 1.514, 10.225], [10.141, 0.799, 12.392], [0.424, 9.231, 10.935], [5.769, 4.215, 13.04], [7.33, 9.093, 12.429], [5.773, 1.899, 14.334], [9.252, 5.818, 6.15], [8.962, 2.128, 6.635], [5.772, 7.937, 10.715], [-0.031, 2.303, 13.01], [9.746, 4.379, 5.506], [3.961, 7.389, 8.864], [6.796, 8.162, 7.411], [7.65, 5.815, 6.556], [4.055, 0.388, 7.991], [0.745, 3.134, 7.413], [3.8, 3.248, 7.877], [5.348, 5.934, 21.42], [4.276, 1.631, 16.605], [-0.032, 7.621, 15.323], [8.609, 7.588, 12.541], [5.347, 2.05, 22.893], [7.215, 6.249, 18.746], [3.598, 3.346, 22.523], [3.5, 1.818, 18.518], [1.848, 2.051, 22.895], [7.099, 8.597, 22.521], [10.598, -0.433, 21.135], [7.098, 2.096, 20.939], [5.619, 4.034, 15.962], [5.35, 7.302, 22.891], [5.348, 9.743, 22.945], [6.928, 2.096, 16.714], [3.596, 2.096, 20.938], [4.382, 5.687, 15.32], [3.598, 8.597, 22.521], [8.957, 8.346, 16.427], [7.096, 3.346, 22.523], [0.394, 7.25, 18.728], [7.529, 5.961, 16.79], [0.76, 6.308, 13.938], [3.598, -0.432, 21.131], [9.966, 9.164, 18.547], [8.846, 5.933, 21.421], [10.601, 7.347, 20.934], [6.93, 8.174, 18.094], [8.214, 0.834, 19.026], [10.598, 8.594, 22.522], [2.04, 0.567, 19.124], [3.599, 4.819, 21.134], [8.536, 7.147, 14.412], [5.253, 0.761, 19.226], [1.848, 5.932, 21.419], [1.848, 5.94, 19.359], [1.331, 1.474, 16.602], [4.898, 3.32, 18.818], [8.848, 7.302, 22.892], [8.848, 9.743, 22.95], [8.193, 9.811, 17.625], [6.173, 6.303, 14.366], [1.256, 9.076, 15.807], [10.599, 2.094, 20.941], [6.746, 2.236, 18.897], [0.977, -0.409, 17.572], [3.544, 4.893, 18.794], [0.358, 6.422, 16.897], [5.349, 0.683, 21.42], [3.599, 7.346, 20.936], [1.848, 4.492, 22.946], [5.348, 4.492, 22.948], [7.924, 4.016, 16.453], [1.848, 0.683, 21.422], [8.849, 2.052, 22.896], [7.49, 4.071, 18.489], [4.929, 7.564, 16.135], [8.844, 4.492, 22.949], [7.096, 4.819, 21.133], [1.953, 8.495, 18.327], [7.102, 7.347, 20.935], [1.848, 7.301, 22.89], [7.1, -0.429, 21.133], [1.849, 9.742, 22.948], [6.99, 7.708, 15.81], [10.597, 3.346, 22.525], [6.929, 9.743, 15.892], [5.245, 6.064, 19.284], [9.08, 6.215, 19.326], [8.85, 0.684, 21.424], [10.596, 4.819, 21.135], [3.358, 0.538, 12.008], [2.695, 4.677, 9.561], [7.706, 5.801, 12.237], [2.018, -0.4, 12.892], [3.3, 5.522, 16.984], [4.344, 8.472, 18.707], [2.283, 4.708, 12.334], [0.496, 3.222, 19.362], [7.985, 0.423, 14.082], [9.191, 4.891, 11.438], [1.456, 4.848, 16.69], [3.561, 9.16, 14.453], [7.959, 4.276, 14.485], [9.538, 0.523, 16.584]]}, "run_times": ["melt and quench of 2 cells with the learned potential PET-MAD, 64 runs (158 atoms): 2,682 to 5,552 s each on 4 vCPUs (AMD EPYC, Intel Xeon).", "r²SCAN relaxation, 128 runs (158 atoms): 75 to 1,528 s each on 16 vCPUs (AMD EPYC, Intel Xeon).", "HSE06 single point, 4 runs (158 atoms): 374 to 922 s each on 16 vCPUs (AMD EPYC, Intel Xeon)."]}